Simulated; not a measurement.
{"formula": "NaFePO4", "space_group": "Pnma", "property": "magnetic ground state among collinear orders", "method": {"name": "r²SCAN+U (U = 2.5 eV on Fe)", "program": "dft", "known_error": "On oxides and halides with a U in our tests, it told rightly whether a magnet has a net moment or is an antiferromagnet in 158 of 184, missed measured ordered moments by 0.3 μB on average, and gave an order to 10 of 11 that really have none. Its competing phases and elements may have used any of our builds. Put on one zero, their energies agreed within 0.13 meV per atom in nine of ten, but about one magnetic run in fifty ended in another state."}, "notes": ["The moments are spins alone, and a site's is that within a sphere whose radius is about 0.4 of its atom's shortest bond.", "A label such as O2 counts that element's sites, in the structure's order.", "In our tests on oxides, the gap in r²SCAN with a U missed measured ones by 0.5 eV on average, and was about as often too wide as too narrow."], "caution": "Some of these results are doubtful; see the notes after them.", "structure": {"cell": {"a": 10.137, "b": 6.267, "c": 5.112}, "sites": [["Na", "4a", 0, 0, 0], ["Fe", "4c", 0.1584, 0.25, 0.4927], ["P", "4c", 0.3151, 0.25, 0.9861], ["O", "4c", 0.1675, 0.25, 0.8993], ["O", "4c", 0.3305, 0.25, 0.2861], ["O", "8d", 0.1171, 0.5499, 0.3741]], "relaxed_in": "r²SCAN+U (U = 2.5 eV on Fe)", "starting_structure": "a calculated one from the Materials Project"}, "values": {"magnetic_order": "antiferromagnetic", "kind_of_order_is_decided_in_this_method": true, "net_moment_μB_per_formula_unit": 0.0, "site_moments_μB": {"Fe": [3.4, -3.4], "O2": [0.03, -0.03], "O3": [0.03, -0.03]}, "list_of_orders": [{"order": "the ground state's order (spins opposed in half of the Fe–Fe pairs at 4.45 Å, half at 4.49 Å, all at 5.11 Å and none at 5.64 Å)", "energy_meV_per_magnetic_atom": -4.5}, {"order": "spins opposed in half of the Fe–Fe pairs at 4.45 Å, half at 4.49 Å, all at 5.11 Å and half at 5.64 Å", "energy_meV_per_magnetic_atom": -4.3}, {"order": "spins opposed in half of the Fe–Fe pairs at 4.45 Å, all at 4.49 Å, all at 5.11 Å and half at 5.64 Å", "energy_meV_per_magnetic_atom": -4.1}, {"order": "spins opposed in half of the Fe–Fe pairs at 4.45 Å, half at 4.49 Å, all at 5.11 Å and all at 5.64 Å", "energy_meV_per_magnetic_atom": -4.1}, {"order": "spins opposed in all of the Fe–Fe pairs at 4.45 Å, all at 4.49 Å, none at 5.11 Å and none at 5.64 Å", "energy_meV_per_magnetic_atom": -3.2}, {"order": "parallel spins", "energy_meV_per_magnetic_atom": 0}]}, "ground_state": {"method": "r²SCAN+U", "program": "dft", "energy_above_hull_meV_per_atom": 45}, "notes_on_the_results": {"notes": ["By their coarse meshes of k-points, the list's energies can be several meV off.", "The crystal lies 45 meV per atom above another structure of this formula, a measured one (COD 4001804) in space group Pnma too but with its atoms arranged differently.", "Spins are opposed in half of the Fe–Fe pairs at 4.45 Å and in half at 4.49 Å. The spins form (011) layers 2.0 Å apart, two up and two down.", "This is the lowest state found from 14 collinear starts. The list's distances and energies, per Fe, are from rougher runs with fewer k-points, on the structure relaxed from parallel spins. With the full k-points, and relaxed only where that promised a gain, this state lies 4.5 meV per Fe below parallel spins. Relaxing this order promised next to no gain, so its structure is the one to which the parallel start relaxed. The list leaves out further states, from −3.1 up.", "The electrons with a U may settle in several states, and this is the lowest that a search found in this cell."]}}